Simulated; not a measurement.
{"material": "amorphous SiO₂/largely crystalline HfO₂ with an oxide layer of 50% Lu and 50% Nb", "family": "dipole layers between amorphous silica and largely crystalline hafnia", "design": {"dopant": "Nb", "codopant": "Lu", "share": 50}, "added_cations_1e14_per_cm2": {"Lu": 3.63, "Nb": 3.63}, "method": "Learned potentials made this structure. NEP89 quenched the two films, and PET-MAD relaxed them, and then, with every mass set to 25 u, melted the middle of the stack at 5000 K, held it at 3200 K for 4.5 ps, cooled it to 1400 K in 9 ps and then to 100 K, and relaxed it. r²SCAN at 500 eV (PAW, Γ point, dipole correction) then relaxed it for up to 12 steps, towards 0.12 eV/Å. Atoms tagged 0 stayed where the potentials put them, and those tagged 2 moved as one body. The undoped stacks' and crystalline oxides' values were calculated beforehand in the DFT code, with the same PAW files. A threshold shift is the vacuum step of a blank, which is the same stack with a layer of HfO₂, less this stack's.", "check_against_measurements": "This method missed its check: for six elements, differences between mean shifts were 0.32 V off, where 0.25 was allowed and predicting no change gives 0.44. That supports a large change's direction, and not its size. The other quantities are unchecked. No measured shift was compared for Lu. No measured shift was compared for Nb.", "limits": "There is no silicon channel, gate metal or fixed charge, and the layer was put at the interface by hand. The potentials have no explicit long-range electrostatics. PET-MAD's energies favour large dipoles more than r²SCAN's do, so it probably exaggerates differences between layers. The slab's free faces can set its gap. The melt's height is fixed by an assumed volume for each oxide, which the added thickness mostly repeats.", "note": "This is one small glass. Its step scatters from glass to glass by 0.6 to 1.2 V, depending on the layer, so only the mean of many is a prediction. A state's shares are as the DFT code divides it among the atoms, and another division would give other shares.", "zero_of_the_shifts": "The blank only adds HfO₂ to HfO₂, which should shift nothing, yet its vacuum step lies 0.26 ± 0.05 V from that of the stack with no layer, for an unknown cause. So the zero of these shifts is unsure by about that much, and those from the blank were mostly more negative than the measured ones.", "threshold_shift_of_all_cells_V": {"mean": 0.104, "standard_error": 0.074, "cells": 128, "mean_from_the_stack_with_no_layer": 0.369}, "r2SCAN": {"vacuum_step_hafnia_less_silica_eV": -1.582, "slab_gap_eV": 3.474, "highest_filled_state_shares": {"Si": 0.0, "O": 0.89, "Hf": 0.03, "Lu": 0.06, "Nb": 0.01}, "lowest_empty_state_shares": {"Si": 0.01, "O": 0.32, "Hf": 0.02, "Lu": 0.0, "Nb": 0.64}, "threshold_shift_V": -0.35, "largest_force_left_eV_per_angstrom": 0.069, "dopants": {"Lu": {"effective_coordination_number": 5.27, "oxygen_bond_angstrom": 2.207, "share_of_its_oxygens_on_Si": 0.26, "share_of_its_oxygens_on_Hf": 0.84}, "Nb": {"effective_coordination_number": 4.4, "oxygen_bond_angstrom": 1.916, "share_of_its_oxygens_on_Si": 0.42, "share_of_its_oxygens_on_Hf": 0.63}}, "Si_O_Si_bridges": 40, "oxygens_on_one_Si": 16, "O_O_bonds": 0}, "structure_from_the_learned_potentials": {"cell_angstrom": [10.5, 10.5, 29.0], "elements": "Si O O O O Si Si O O O Si O Si O O Si Si O Si Si O O O O O O O Si O O Si O O O O O O O Si O Si Si O O Si O Si O O O O Si O O O O Si O O O Si O O Si O O Si O O Si Si Si O Hf Hf O O O O O O O O Hf O Hf O O O O O Hf O Hf O Hf O O O O O Hf Hf O O Hf Hf O O O O O Hf Hf O O O O Hf Hf O O O O Hf Hf O O O O Hf Hf O O Hf Hf O Hf Hf O O O Hf O O O O O Lu O O O Lu Nb Nb Nb Nb O O Lu O O Lu O O O O O", "tags": "000001011011011100101010101100101100001101100101011011011110000110100100221222121111112221212121122121112212111222111122122112111222222112212211111111111111111111111111", "positions_angstrom": [[2.89, 8.423, 5.624], [7.888, 6.806, 5.972], [8.286, 2.009, 6.95], [9.665, 8.575, 5.476], [4.387, 8.602, 5.048], [8.156, 1.926, 15.172], [6.776, 9.222, 8.505], [4.109, 3.096, 9.762], [1.862, 4.213, 15.781], [8.072, 8.752, 7.641], [10.232, 7.116, 12.013], [10.065, 4.401, 10.433], [1.938, 3.24, 6.69], [9.095, 1.505, 10.692], [6.208, 8.022, 9.494], [9.098, 5.54, 9.782], [1.843, 8.073, 8.165], [3.144, 2.26, 6.211], [7.671, 9.584, 12.949], [1.388, 6.0, 6.165], [6.435, 2.122, 10.337], [4.971, 0.527, 5.458], [4.939, 8.445, 16.066], [1.742, 9.541, 5.266], [9.664, 5.185, 14.92], [8.966, 5.626, 8.16], [9.623, 6.952, 10.476], [8.71, 6.426, 14.644], [0.643, 9.047, 7.623], [0.4, 2.81, 6.386], [0.066, 1.21, 10.02], [2.182, 4.626, 5.928], [0.671, 8.412, 12.089], [0.754, 5.92, 12.284], [7.006, 9.18, 5.213], [5.868, 2.868, 5.903], [1.496, 6.551, 7.697], [10.315, 5.756, 5.868], [1.516, 9.187, 10.938], [2.82, 9.921, 11.534], [8.16, 8.385, 6.047], [7.535, 0.988, 10.682], [7.168, 0.432, 12.172], [10.125, 0.452, 5.996], [8.85, 5.644, 6.536], [1.442, 2.055, 10.34], [0.329, 9.528, 6.086], [2.029, 8.202, 9.746], [4.987, 1.571, 7.962], [6.695, 2.351, 14.665], [9.025, 6.934, 13.099], [9.874, 1.693, 6.968], [0.422, 10.191, 10.348], [3.825, 1.411, 13.174], [2.157, 7.042, 5.188], [7.27, 10.412, 9.471], [2.909, 0.135, 12.999], [5.762, 6.895, 12.412], [7.856, 8.611, 11.631], [5.635, 9.435, 7.378], [4.702, 1.822, 6.369], [6.578, 3.609, 8.264], [3.113, 8.473, 7.24], [0.796, 4.481, 11.573], [8.448, 3.116, 16.261], [1.97, 3.516, 8.275], [2.484, 3.212, 9.769], [10.328, 1.296, 8.452], [8.047, 4.34, 6.072], [5.524, 2.625, 9.104], [7.188, 3.207, 6.794], [5.518, 9.542, 5.765], [3.51, 2.231, 22.124], [0.01, 0.761, 23.517], [3.396, 4.991, 19.803], [7.006, 2.231, 22.129], [5.255, 4.718, 23.894], [5.261, 7.159, 23.945], [3.308, 9.487, 14.082], [5.262, 9.968, 23.89], [3.104, 1.295, 19.042], [5.455, 6.124, 19.554], [6.918, 8.571, 18.133], [3.607, 10.053, 19.825], [8.38, 0.333, 18.769], [0.026, 4.967, 19.735], [0.007, 4.759, 21.937], [0.004, 7.482, 22.132], [0.015, 10.01, 21.933], [8.772, 8.908, 20.383], [1.763, 9.965, 23.888], [5.136, 7.554, 18.138], [3.507, 4.759, 21.938], [3.369, 5.39, 16.209], [0.008, 2.233, 22.131], [7.191, 5.093, 19.895], [5.52, 0.668, 19.66], [3.508, 7.48, 22.134], [8.756, 4.718, 23.893], [8.82, 6.095, 19.836], [7.012, 7.478, 22.126], [2.936, 9.369, 16.001], [7.022, 9.772, 19.792], [3.477, 3.798, 18.069], [1.762, 1.907, 23.94], [3.511, 0.761, 23.515], [0.261, 3.594, 14.708], [8.754, 7.163, 23.952], [8.739, 3.508, 20.269], [1.717, 6.312, 19.959], [0.071, 3.698, 18.202], [3.514, 10.005, 21.934], [7.008, 6.012, 23.521], [8.756, 3.348, 22.419], [5.565, 6.091, 16.64], [9.308, 2.09, 14.032], [3.248, 0.81, 16.338], [0.827, 9.693, 15.668], [7.007, 0.763, 23.52], [8.758, 8.598, 22.417], [5.777, 2.286, 17.042], [1.756, 4.715, 23.893], [8.762, 9.971, 23.885], [1.826, 3.752, 20.298], [6.531, 4.095, 16.234], [1.758, 8.596, 22.417], [3.345, 6.298, 18.139], [3.509, 8.943, 18.139], [5.19, 8.698, 20.209], [5.256, 1.911, 23.947], [5.257, 3.35, 22.419], [5.261, 8.596, 22.418], [1.752, 7.157, 23.946], [7.009, 10.008, 21.936], [0.003, 6.011, 23.522], [4.833, 2.327, 18.746], [0.23, 6.194, 17.944], [1.759, 3.349, 22.417], [3.505, 6.01, 23.524], [2.13, 7.41, 16.414], [8.756, 1.911, 23.946], [7.009, 4.756, 21.938], [10.397, 10.044, 19.776], [5.151, 3.607, 20.267], [7.129, 5.841, 14.698], [4.028, 6.468, 14.493], [7.584, 5.484, 10.418], [1.313, 0.547, 13.287], [8.73, 9.161, 17.018], [1.753, 9.13, 20.196], [2.185, 4.446, 10.752], [0.085, 8.844, 18.165], [8.9, 2.45, 18.362], [5.63, 7.258, 14.727], [6.872, 7.151, 11.051], [10.477, 0.37, 14.553], [1.474, 7.394, 18.251], [8.544, 0.494, 15.878], [8.742, 7.614, 15.694], [4.61, 1.89, 15.043], [0.738, 3.463, 12.804], [7.114, 4.148, 18.161], [1.682, 2.353, 17.661], [4.632, 3.98, 15.442], [0.284, 1.208, 18.865], [6.632, 8.863, 13.971], [0.581, 1.855, 15.786], [9.134, 9.847, 13.591]]}, "structure_after_r2SCAN": {"cell_angstrom": [10.5, 10.5, 29.0], "elements": "Si O O O O Si Si O O O Si O Si O O Si Si O Si Si O O O O O O O Si O O Si O O O O O O O Si O Si Si O O Si O Si O O O O Si O O O O Si O O O Si O O Si O O Si O O Si Si Si O Hf Hf O O O O O O O O Hf O Hf O O O O O Hf O Hf O Hf O O O O O Hf Hf O O Hf Hf O O O O O Hf Hf O O O O Hf Hf O O O O Hf Hf O O O O Hf Hf O O Hf Hf O Hf Hf O O O Hf O O O O O Lu O O O Lu Nb Nb Nb Nb O O Lu O O Lu O O O O O", "tags": "000001011011011100101010101100101100001101100101011011011110000110100100221222121111112221212121122121112212111222111122122112111222222112212211111111111111111111111111", "positions_angstrom": [[2.89, 8.423, 5.624], [7.888, 6.806, 5.972], [8.286, 2.009, 6.95], [9.665, 8.575, 5.476], [4.387, 8.602, 5.048], [8.139, 2.136, 14.96], [6.776, 9.222, 8.505], [4.109, 3.12, 9.744], [1.912, 4.346, 15.678], [8.072, 8.752, 7.641], [10.264, 7.193, 11.951], [10.104, 4.457, 10.43], [1.938, 3.24, 6.69], [9.086, 1.546, 10.666], [6.243, 8.019, 9.497], [9.127, 5.583, 9.775], [1.843, 8.073, 8.165], [3.144, 2.26, 6.211], [7.71, 9.688, 12.887], [1.388, 6.0, 6.165], [6.424, 2.16, 10.328], [4.971, 0.527, 5.458], [4.923, 8.632, 15.926], [1.742, 9.541, 5.266], [9.737, 5.393, 14.851], [8.966, 5.626, 8.16], [9.66, 7.019, 10.416], [8.714, 6.563, 14.549], [0.643, 9.047, 7.623], [0.4, 2.81, 6.386], [0.061, 1.242, 10.018], [2.182, 4.626, 5.928], [0.706, 8.481, 12.077], [0.783, 6.003, 12.242], [7.006, 9.18, 5.213], [5.868, 2.868, 5.903], [1.496, 6.551, 7.697], [10.315, 5.756, 5.868], [1.526, 9.232, 10.893], [2.844, 10.002, 11.395], [8.16, 8.385, 6.047], [7.528, 1.031, 10.644], [7.157, 0.526, 12.149], [10.125, 0.452, 5.996], [8.85, 5.644, 6.536], [1.429, 2.098, 10.349], [0.329, 9.528, 6.086], [2.018, 8.193, 9.744], [4.987, 1.571, 7.962], [6.708, 2.632, 14.419], [9.001, 7.016, 12.977], [9.874, 1.693, 6.968], [0.411, 10.219, 10.324], [3.857, 1.574, 12.902], [2.157, 7.042, 5.188], [7.248, 10.448, 9.442], [2.946, 0.29, 12.817], [5.814, 7.018, 12.416], [7.896, 8.734, 11.558], [5.635, 9.435, 7.378], [4.702, 1.822, 6.369], [6.578, 3.609, 8.264], [3.113, 8.473, 7.24], [0.844, 4.557, 11.547], [8.442, 3.312, 16.08], [1.97, 3.516, 8.275], [2.489, 3.234, 9.767], [10.328, 1.296, 8.452], [8.047, 4.34, 6.072], [5.516, 2.638, 9.092], [7.188, 3.207, 6.794], [5.518, 9.542, 5.765], [3.548, 2.545, 21.926], [0.047, 1.074, 23.32], [3.436, 5.25, 19.618], [7.043, 2.544, 21.931], [5.292, 5.032, 23.696], [5.298, 7.473, 23.747], [3.376, 9.675, 13.919], [5.299, 10.281, 23.692], [3.262, 1.626, 18.822], [5.514, 6.404, 19.357], [6.943, 8.841, 17.93], [3.658, 10.374, 19.618], [8.471, 0.548, 18.559], [0.025, 5.209, 19.504], [0.044, 5.072, 21.739], [0.042, 7.796, 21.934], [0.052, 10.323, 21.735], [8.809, 9.166, 20.194], [1.8, 10.278, 23.69], [5.15, 7.85, 17.961], [3.545, 5.073, 21.741], [3.387, 5.596, 16.082], [0.045, 2.547, 21.933], [7.165, 5.285, 19.683], [5.632, 0.975, 19.463], [3.546, 7.793, 21.937], [8.793, 5.032, 23.695], [8.787, 6.288, 19.495], [7.05, 7.791, 21.928], [2.943, 9.59, 15.826], [7.07, 10.032, 19.587], [3.606, 4.1, 17.861], [1.8, 2.22, 23.743], [3.548, 1.074, 23.318], [0.266, 3.766, 14.662], [8.791, 7.476, 23.754], [8.791, 3.752, 20.058], [1.709, 6.582, 19.76], [0.119, 3.922, 17.989], [3.552, 10.318, 21.736], [7.046, 6.326, 23.323], [8.794, 3.662, 22.222], [5.591, 6.288, 16.493], [9.332, 2.275, 13.861], [3.181, 1.052, 16.076], [0.825, 9.877, 15.52], [7.044, 1.076, 23.322], [8.795, 8.912, 22.219], [5.731, 2.391, 16.725], [1.793, 5.028, 23.695], [8.799, 10.285, 23.687], [1.869, 4.029, 20.082], [6.51, 4.27, 16.033], [1.795, 8.909, 22.219], [3.379, 6.589, 17.993], [3.516, 9.251, 17.946], [5.22, 8.999, 19.993], [5.293, 2.225, 23.749], [5.294, 3.664, 22.221], [5.298, 8.91, 22.22], [1.789, 7.47, 23.749], [7.046, 10.322, 21.738], [0.041, 6.324, 23.325], [5.02, 2.641, 18.522], [0.268, 6.394, 17.704], [1.796, 3.662, 22.219], [3.542, 6.324, 23.326], [2.173, 7.612, 16.226], [8.793, 2.224, 23.748], [7.047, 5.069, 21.74], [10.45, 10.288, 19.581], [5.181, 3.916, 20.114], [7.164, 5.938, 14.595], [4.025, 6.654, 14.363], [7.633, 5.531, 10.446], [1.355, 0.702, 13.134], [8.752, 9.39, 16.818], [1.814, 9.446, 20.02], [2.221, 4.504, 10.713], [0.111, 9.056, 17.998], [8.981, 2.644, 18.167], [5.644, 7.395, 14.616], [6.95, 7.217, 11.063], [10.502, 0.555, 14.388], [1.486, 7.609, 18.054], [8.474, 0.698, 15.661], [8.723, 7.778, 15.564], [4.587, 2.127, 14.79], [0.837, 3.566, 12.798], [6.914, 4.119, 18.052], [1.796, 2.581, 17.47], [4.643, 4.211, 15.227], [0.383, 1.441, 18.681], [6.684, 8.994, 13.924], [0.534, 2.014, 15.694], [9.19, 9.964, 13.476]]}, "run_times": ["melt and quench of 2 cells with the learned potential PET-MAD, 64 runs (168 atoms): 2,389 to 7,216 s each on 4 vCPUs (AMD EPYC, Intel Xeon).", "r²SCAN relaxation, 128 runs (168 atoms): 129 to 948 s each on 16 vCPUs (AMD EPYC, Intel Xeon).", "HSE06 single point, 4 runs (168 atoms): 418 to 875 s each on 16 vCPUs (AMD EPYC, Intel Xeon)."]}